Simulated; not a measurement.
{"formula": "Ag3Sc3ZrS8", "space_group": "R-3m", "property": "large polarons", "method": {"name": "r²SCAN, by Fröhlich's model and Feynman's solution of it, from the band masses, the Born charges and the vibrations at Γ", "program": "dft", "known_error": "In our tests on six simple semiconductors and halides, the electrons' coupling lay within 20% of the value that follows from measurements in five (listed by Devreese, arXiv:cond-mat/0004497) and was half of it in CuCl (whose measured phonon we took from memory), and holes, edges of d or f bands and compounds of Pb, Bi or Po weren't tested."}, "notes": ["Masses are in electron masses, at the polar phonons' energy from each band edge, and α is the Fröhlich coupling. The model leaves out short-range forces, which can trap a carrier whatever its α.", "Here k is in the reciprocal vectors of the cell that is given.", "The remaining notes are on the crystal's structure and ground state.", "r²SCAN puts Cu's and Ag's filled d levels too high, so such a compound's gap is typically 0.6 to 1.1 eV too narrow, and can close."], "caution": "Some of these results are doubtful; see the notes after them.", "values": {"electron_frohlich_coupling": 2.05, "electron_polaron_binding_meV": 66, "electron_polaron_mass_m_e": 1.6, "hole_frohlich_coupling": null, "hole_polaron_binding_meV": null, "hole_polaron_mass_m_e": null, "mean_longitudinal_polar_phonon_meV": 31}, "structure": {"cell": {"a": 7.498, "c": 19.042}, "sites": [["Ag", "9d", 0.5, 0, 0.5], ["Sc", "9e", 0.5, 0, 0], ["Zr", "3a", 0, 0, 0], ["S", "6c", 0, 0, 0.2582], ["S", "18h", 0.1661, 0.8339, 0.0746]], "relaxed_in": "r²SCAN", "starting_structure": "a calculated one from the Alexandria database"}, "ground_state": {"method": "r²SCAN", "program": "dft", "energy_above_hull_meV_per_atom": 42, "magnetic_order": "none"}, "notes_on_the_results": {"notes": ["ε∞ is 7.71 and ε₀ is 28.2, and 1/ε∞ − 1/ε₀, as a mean over directions, is 0.0916. The longitudinal polar modes that screen most lie between 13 and 44 meV. One mean stands for them only roughly.", "Electrons, at Γ: the conductivity mass is 1.0, and α uses ⟨√m⟩² = 1.0, over 2 bands. Summed over the polar modes, α is 2.05, and with a mean phonon of 31 meV the length √(ħ/2mω) is 10.8 Å. The polaron is bound by 65.6 meV, and its mass is 1.6. The bands' mixing, which is left out, would make the polaron heavier. Another valley at the zone-boundary point k = (0, 0, 1.5), 0.09 eV further from the gap, is left out.", "Holes, at the zone-boundary point k = (0.5, 0, 0.5): the conductivity mass is 0.67, and α uses ⟨√m⟩² = 1.3. Summed over the polar modes, α is 2.28, and with a mean phonon of 31 meV the length √(ħ/2mω) is 9.8 Å. The polaron is bound by 73.4 meV, and its mass is 1.3. With the band's anisotropy, the coupling is taken to add to the polaron's mass as α = 2.97 would in a round band. By direction and band, the masses run from about 0.33 to 8.4 or more, so one mass stands for them only roughly. None of these numbers for the holes counts as a value, since in r²SCAN another valley at the zone-boundary point k = (0, 0, 1.5), or a flat stretch of the band, lies within 0.05 eV of their edge, and the model leaves that out.", "The lowest vibration at Γ, at 6 cm⁻¹, is too near zero to tell whether the crystal would distort.", "With so narrow a calculated gap, ε∞ and a light band's mass can be far off, and the polarons' values with them."]}, "run_times": {"this_property": ["r²SCAN DFPT Γ-point phonons, permittivity and Born charges with their ground state (15 atoms, 4×4×4 k-mesh, further k-points of its own for the field's response): 65 s on 16 vCPUs (Intel Xeon).", "r²SCAN DFPT Γ-point phonons with their ground state (15 atoms, 6×6×6 k-mesh): 2.8 min on 16 vCPUs (Intel Xeon).", "r²SCAN single point with band energies, 2 runs (15 atoms, 3×3×3 k-mesh): 16 s (bands at 56 k-points) and 19 s (bands at 98 k-points) on 16 vCPUs (Intel Xeon).", "r²SCAN single point with band energies, 2 runs (15 atoms, 3×3×3 k-mesh, bands at 3 k-points): 10 to 11 s each on 4 vCPUs (Intel Xeon).", "Together these used 73 vCPU-minutes."]}}